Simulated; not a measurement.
{"formula": "PbPtO4", "space_group": "C2/m", "property": "spin–orbit splittings at the band edges", "method": {"name": "r²SCAN with spin–orbit coupling", "program": "dft", "known_error": "In our tests on 11 semiconductors with no atom heavier than tellurium, r²SCAN's split-off energies were typically 5% under the measured ones (in Carrier and Wei, arXiv:cond-mat/0403409), while its gaps are usually too narrow, and its spin splittings have had only one test against measurement (Sakano et al., arXiv:1205.3005)."}, "notes": ["The bands, and so the gap, were made self-consistent with spin–orbit coupling, with no atom moved.", "The crystal has an inversion, which with time reversal keeps every level twofold, so no band's spins are split.", "Coordinates of k are in the reciprocal axes of the conventional cell.", "The remaining notes are on the crystal's structure and ground state.", "In our tests on compounds of Rh, Ir, Pd, Pt or Au with oxygen or a halogen, the gap in r²SCAN+rVV10 was typically 30 to 50% narrower than HSE06's, which may itself be too wide."], "structure": {"cell": {"a": 8.319, "b": 3.245, "c": 5.708, "beta": 104.84}, "sites": [["Pb", "2a", 0, 0, 0], ["Pt", "2d", 0, 0.5, 0.5], ["O", "4i", 0.1154, 0, 0.4032], ["O", "4i", 0.3745, 0, 0.1524]], "relaxed_in": "r²SCAN+rVV10", "starting_structure": "a calculated one from the Alexandria database"}, "values": {"r²SCAN_gap_without_the_coupling_eV": 1.38, "r²SCAN_gap_with_the_coupling_eV": 1.28, "valence_top_at": "near k = (0, 0.11, 0.49)", "conduction_bottom_at": "Γ", "valence_spin_splitting_meV": 0, "valence_spin_splitting_coefficient_α_eV_Å": 0, "conduction_spin_splitting_meV": 0, "conduction_spin_splitting_coefficient_α_eV_Å": 0}, "ground_state": {"method": "r²SCAN+rVV10", "program": "dft", "energy_above_hull_meV_per_atom": 100, "magnetic_order": "none"}, "notes_on_the_results": {"notes": ["Without the coupling, neither edge is a threefold level that lies clear of the other bands, so no split-off energy is given."]}, "run_times": {"this_property": ["r²SCAN single point, 2 runs (6 atoms): 6 s (120 k-points) and 19 s (576 k-points) on 4 vCPUs (Intel Xeon).", "r²SCAN single point with band energies, 4 runs (6 atoms, 120 k-points): from 6 s (bands at 15 k-points) to 12 s (bands at 234 k-points) on 4 vCPUs (Intel Xeon), summing to 31 s.", "r²SCAN+SOC single point with band energies (6 atoms, 120 k-points, with a search for the band edges over many further k-points): 10 s on 16 vCPUs (Intel Xeon).", "Together these used 6.4 vCPU-minutes."]}}